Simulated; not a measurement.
{"property": "core-level binding energies and their shifts (XPS)", "surface": "amorphous Al₂O₃ with 7.2 OH per nm²", "species": "O (oxygen atom), adsorbed whole. It is bonded to 1 Al and 1 O of the surface. It accepts 1 hydrogen bond. Within the slab 1 O–H bond opened and 1 O–H bond formed.", "structure_from": "r²SCAN+rVV10 in our DFT code relaxed it, after a search with a learned potential. It's the lowest structure found in which the adsorbate stays whole, but the search also met a lower product of a reaction. In that functional it lies at -1.85 eV from the clean slab and the free adsorbate.", "series": ["Core levels after adsorption of single atoms on amorphous Al₂O₃ with 7.2 OH per nm², changing the element", "Core levels after adsorption of OHx on amorphous Al₂O₃ with 7.2 OH per nm², changing the number of H", "Core levels after adsorption of O on hydroxylated amorphous oxides, changing the oxide", "Core levels after adsorption of O on hydroxylated Al₂O₃, changing its form and face", "Core levels after adsorption of O on amorphous Al₂O₃, changing how the surface is ended"], "slab": "The slab was cut from a glass that the learned potential PET-MAD-S 1.6 quenched from the melt, and that r²SCAN+rVV10 relaxed to zero stress. Its lower part is held, and carries three split water molecules. That potential placed the water, and annealed the slab, and r²SCAN+rVV10 then chose among several forms. Here its cell has 36 Al, 62 O and 14 H in all, on 1.11 nm², which makes 0.90 of the added species per nm². This is one patch of 1.1 nm² of one glass, whose sites differ from each other and from other patches'. The clean face is metastable, as a rearranged form of a slab of 111 atoms lies about 1.0 eV lower in r²SCAN+rVV10.", "definition": "A binding energy is the energy that takes one electron out of that atom's core shell, with the other electrons relaxed and the nuclei held, as in the main line of an X-ray photoelectron spectrum (XPS). It counts from the clean face's vacuum level, with the substrate's own lines held where they are on the clean face, as spectra are aligned in practice. A measured spectrum counts from the sample's Fermi level, and so lies several eV lower, so it's the distances between the lines here, the substrate's included, that compare with one. A shift is this line less the other, so that a positive one is a higher binding energy. Its initial-state part is the change in the depth of the shell's Kohn–Sham level without a hole, and its final-state part is the rest, which is negative where the hole is better screened. Satellites, multiplets and vibrations are left out.", "method": "Plane-wave PAW DFT in VASP 6.6.1, in r²SCAN, HSE06 and PBEsol, all on that one structure, with a cutoff of 450 eV, real-space projectors, Gaussian smearing of 0.05 eV, the Γ point, and the Coulomb kernel cut off across the vacuum. The PAW files are Al_GW, O and H. Each energy is the difference of two self-consistent total energies, with and without the hole (ΔSCF). The hole is spherical and has no spin, and the rest of the core is frozen. The runs have no spin. The electron leaves the slab. Our own classical correction turns the thin slab, with a hole in every cell, into a thick solid with one hole. It treats the hole as a charge in a layered dielectric (after Komsa and Pasquarello, Phys. Rev. Lett. 110, 095505, 2013), whose permittivity is the slab's own answer to a field in r²SCAN. With a hole the bands' fillings are held, with few or no empty bands, so VASP's warnings of too few bands and of their order are expected. The energy is minimised until a step gains under 3 meV, or for at most 16 steps (twice, if those still gain over 30), in PBEsol from the ground state's orbitals, and then in each other functional from the last one's. That aims at the state which grows out of the ground state, though where the hole pulls an empty level down, electrons can drift into it. Charges are Bader's, from critic2, and count the hole's own. They're only a rough guide to a shift, since a hole makes its atom's basin swell, and the border between two atoms of one element moves easily. So a species' gain of Bader electrons overstates what the hole draws from the slab, most of all where its atom is bonded to the surface. A bond here is a distance within about 0.4 Å of the sum of two covalent radii.", "scale": "The calculation gives only differences, so each functional is made to match one measured line of each element, which no shift depends on: O 1s at 539.9 eV in H2O gas (as given by Ozaki et al., 2016); Al 2p3/2 at 72.7 eV from the Fermi level in aluminium (as given by Preobrajenski et al., 2021), with HSE06 made to match r²SCAN on AlCl3 gas instead. ", "known_errors": "Our lab check was on OH, water and small molecules on oxides, half of them on TiO₂. r²SCAN missed 14 measured shifts between two lines of one element in one sample by 0.30 eV on average, or 11% of their mean size (HSE06 by 0.31 eV and PBEsol by 0.29 eV), and by 1.1 at most, and had the right sign in 14 of the 14 of 0.2 eV or more. It missed 4 distances between lines of unlike elements by 0.34 eV on average, or 0.16% (HSE06 by 0.26 eV and PBEsol by 0.53 eV), and by 0.5 at most. That met our own marks. The scale of Al is set in a metallic crystal, and carries over to other materials less well. On such scales r²SCAN's binding energies of gases were off from measurements by -0.1 to +0.1 eV for Sn, -1.2 to -0.3 eV for Ti, -1.1 to -0.3 eV for Cr, +0.3 to +0.4 eV for Fe and +0.2 to +0.9 eV for Co (at most 0.3%), and no other element was tested. A distance between such a line and another element's has that error too, and shifts between like compounds should be surer. On the molecules by which we chose the PAW files, r²SCAN's shifts differed on average from those of all-electron PySCF, whose whole core relaxes, by 0.03 eV for O (2%; 8 molecules; 0.05 eV in the final-state part alone) and 0.15 eV for Al (6%; 6 molecules; 0.09 eV in the final-state part alone). In tests on a few insulators and semiconductors, a line moved by 0.03 eV on average and 0.16 at most with the holes twice as far apart, at the same coverage (21 holes, in PBEsol); by 0.03 eV on average and 0.10 at most with a thicker slab (9 holes, in PBEsol); by 0.01 eV on average and 0.08 at most with a finer k-mesh (15 holes, in PBEsol); by 0.03 eV on average and 0.13 at most with a cutoff of 600 eV and exact projectors (9 holes, in r²SCAN). Between our thin slabs of one compound, the distance of the substrate's own lines from each other varies by up to about 0.4 eV (0.7 in SrTiO₃). No shift of a surface species from a free molecule was checked against measurements, and such a one also has the error of the face's vacuum level. The lines are for this coverage, and include the field of the species in the other cells. In three PBEsol tests outside metals, a quarter of the coverage moved a line by 0.14 to 0.37 eV, or 14 to 27% of the species' change to the vacuum level. A line also depends on its structure: bonds 0.02 Å shorter moved one molecule's Hf 4f by 0.22 eV.", "substrate": {"about": "Its own lines are of a hole on one atom near the clean slab's middle, which is only 5 Å under its outermost atoms, moved by their initial-state shifts to the mean of that element's atoms there.", "binding_energy_eV": {"Al 2p3/2": {"r²SCAN": 79.2, "HSE06": 79.16, "PBEsol": 78.93}, "O 1s": {"r²SCAN": 536.03, "HSE06": 535.99, "PBEsol": 536.04}}, "standard_deviation_of_those_atoms'_levels_in_r²SCAN_eV": {"Al": 0.38, "O": 0.44}, "electronic_permittivity_in_the_slab's_middle_in_r²SCAN": 2.8, "change_of_the_vacuum_level_from_the_clean_face's_in_r²SCAN_eV": 0.07}, "lines": [{"line": "O 1s", "atom": "O1", "which_is": "O, bonded to O and Al of the surface", "atoms_like_it_with_itself": 1, "bond_lengths_ang": {"surface O": [1.49], "surface Al": [1.93]}, "hydrogen_bonds": ["accepted from O, 1.44 Å from the H"], "height_over_the_clean_face's_outermost_heavy_atom_ang": -1.8, "rerun": "So r²SCAN and HSE06 were run again from r²SCAN's own ground state, which stops sooner, with less of that transfer, and those are the values here. Where a transfer is real, the first value may be the better one. PBEsol's correction for the images takes the new dipole too. At first r²SCAN gave 537.34 eV.", "doubt": "Its energy was slow to settle, probably as electrons drifted into a level that the hole pulls down. So every functional's value may include some or all of that transfer, and a measured line may be split, or lie higher. ", "binding_energy_eV": {"r²SCAN": 537.49, "HSE06": 537.69, "PBEsol": 537.45}, "shifts": [{"from": "the substrate's own line", "eV": {"r²SCAN": 1.46, "HSE06": 1.7, "PBEsol": 1.41}, "initial-state_part_in_r²SCAN_eV": 1.74, "final-state_part_in_r²SCAN_eV": -0.28}, {"from": "free H2O's O bonded to 2 H", "eV": {"r²SCAN": -2.41, "HSE06": -2.21, "PBEsol": -2.45}, "initial-state_part_in_r²SCAN_eV": 1.05, "final-state_part_in_r²SCAN_eV": -3.46}], "in_r²SCAN": {"bader_charge_without_and_with_the_hole_e": [-0.75, -0.43], "species'_gain_of_bader_electrons_with_the_hole": 0.68, "correction_for_the_hole's_images_already_included_eV": 2.63}}, {"line": "Al 2p3/2", "atom": "Al2", "which_is": "surface Al bonded to 4 O, and to O of the species", "atoms_like_it_with_itself": 1, "bond_lengths_ang": {"O": [1.73, 1.81, 1.91, 1.94], "species O": [1.93]}, "height_over_the_clean_face's_outermost_heavy_atom_ang": -1.2, "binding_energy_eV": {"r²SCAN": 79.09, "HSE06": 79.06, "PBEsol": 78.84}, "shifts": [{"from": "the substrate's own line", "eV": {"r²SCAN": -0.11, "HSE06": -0.1, "PBEsol": -0.09}, "initial-state_part_in_r²SCAN_eV": -0.45, "final-state_part_in_r²SCAN_eV": 0.34}], "in_r²SCAN": {"bader_charge_without_and_with_the_hole_e": [2.5, 2.96], "correction_for_the_hole's_images_already_included_eV": 2.77}}, {"line": "O 1s", "atom": "O3", "which_is": "surface O bonded to 2 Al, and to O of the species", "atoms_like_it_with_itself": 1, "bond_lengths_ang": {"Al": [1.8, 1.8], "species O": [1.49]}, "height_over_the_clean_face's_outermost_heavy_atom_ang": -3.3, "doubt": "Its energy was slow to settle, probably as electrons drifted into a level that the hole pulls down. So every functional's value may include some or all of that transfer, and a measured line may be split, or lie higher. ", "binding_energy_eV": {"r²SCAN": 537.96, "HSE06": 538.09, "PBEsol": 537.96}, "shifts": [{"from": "the substrate's own line", "eV": {"r²SCAN": 1.93, "HSE06": 2.1, "PBEsol": 1.91}, "initial-state_part_in_r²SCAN_eV": 2.05, "final-state_part_in_r²SCAN_eV": -0.12}], "in_r²SCAN": {"bader_charge_without_and_with_the_hole_e": [-0.95, -0.57], "correction_for_the_hole's_images_already_included_eV": 2.64}}, {"line": "O 1s", "atom": "O4", "which_is": "surface O bonded to H and 2 Al", "atoms_like_it_with_itself": 1, "bond_lengths_ang": {"H": [1.04], "Al": [1.78, 1.8]}, "hydrogen_bonds": ["donated to O, 1.44 Å from the H"], "height_over_the_clean_face's_outermost_heavy_atom_ang": -2.4, "binding_energy_eV": {"r²SCAN": 537.67, "HSE06": 537.67, "PBEsol": 537.6}, "shifts": [{"from": "the substrate's own line", "eV": {"r²SCAN": 1.64, "HSE06": 1.68, "PBEsol": 1.56}, "initial-state_part_in_r²SCAN_eV": 1.08, "final-state_part_in_r²SCAN_eV": 0.56}], "in_r²SCAN": {"bader_charge_without_and_with_the_hole_e": [-1.55, -0.88], "correction_for_the_hole's_images_already_included_eV": 2.61}}], "agreement_of_the_functionals": {"shifts_whose_sign_they_agree_on": 4, "shifts_whose_sign_they_disagree_on": 0, "other_shifts_within_0.1_eV_of_zero_in_one_or_more": 1, "their_mean_span": "0.17 eV, or 11% of the shifts' mean size"}, "clean_face's_top_atoms'_binding_energies_in_r²SCAN_eV": ["O bonded to H and 2 Al, 1.3 Å deep: 537.32", "O bonded to H and 2 Al, 2.4 Å deep: 537.54", "Al bonded to 5 O, 1.4 Å deep: 79.40", "Al bonded to 5 O, 3.2 Å deep: 79.84", "O bonded to H and Al, 0.0 Å deep: 536.31", "O bonded to H and Al, 0.5 Å deep: 537.19", "O bonded to H and 3 Al, 2.9 Å deep: 537.35", "Al bonded to 6 O, 2.8 Å deep: 79.67", "O bonded to 3 Al, 2.8 Å deep: 535.97", "O bonded to 3 Al, 2.8 Å deep: 536.76", "Al bonded to 4 O, 3.0 Å deep: 79.31", "O bonded to 2 Al, 2.5 Å deep: 535.84"], "structure": {"about": "In Å, with z along the outward normal. The atoms with lines are numbered, and the rest of the species and the slab's nearest atoms follow.", "cell_ang": [[10.363, 0.0, 0.0], [-0.074, 10.699, 0.0], [0.0, 0.0, 23.0]], "atoms": ["O1 0.00 0.00 0.00", "Al2 -1.82 -0.28 0.58", "O3 -0.26 0.17 -1.46", "O4 2.16 0.99 -0.57", "H 1.31 0.58 -0.12", "O -1.46 -0.36 2.28", "Al 1.63 2.58 -1.16", "Al -1.35 1.58 -1.67", "Al -0.25 -1.61 -1.73", "Al 2.89 -0.24 -1.65", "O -2.32 1.31 -0.13", "O -1.62 -1.82 -0.53", "O -3.48 -1.23 0.88", "H -0.70 0.10 2.63", "H -3.89 -1.11 1.73", "O 1.70 -1.40 -2.11", "O -0.08 2.71 -0.92", "O -1.26 -1.50 -3.26", "O -0.95 1.77 -3.53", "O 3.87 0.79 -2.67", "Al -2.89 -2.80 0.19", "O 2.86 3.77 -0.59", "O 1.84 2.84 -2.90", "O 4.45 -0.89 -0.99", "O -3.38 0.36 -2.32", "Al 4.51 3.35 -1.14", "O 5.42 1.92 -0.54", "Al 0.32 1.23 -4.69"]}, "run_times": ["the ground state of a slab in VASP, in PBEsol and then r²SCAN and then HSE06, with its answer to a field (112 atoms): 707 s on 16 vCPUs (AMD EPYC).", "a core hole of a slab in VASP, in PBEsol and then r²SCAN and then HSE06, 4 runs (112 atoms): 341 to 544 s each on 16 vCPUs (AMD EPYC).", "a core hole of a slab in VASP, in r²SCAN and then HSE06 (112 atoms): 694 s on 16 vCPUs (AMD EPYC)."]}